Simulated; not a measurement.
{"formula": "YbBr3", "space_group": "R-3", "property": "effective masses", "method": {"name": "r²SCAN+rVV10 without spin–orbit coupling or phonons, as the bare bands' conductivity masses, averaged over each edge's carriers at 300 K", "program": "The DFT code and BoltzTraP2 26.3.1"}, "notes": ["A carrier's mass is the harmonic mean over directions.", "The distance to the next band is the least at one k-point, among the states within 0.1 eV of the edge.", "Spin–orbit coupling on its heavy atoms can change the masses markedly.", "Spin–orbit coupling splits a degenerate valence top, and can make the holes' density-of-states mass lighter.", "The moments are held in their order, which a real crystal may have lost at 300 K. Another order, even of nearly the same energy, can halve or double a heavy mass.", "Coordinates of k are in the reciprocal axes of the conventional cell.", "The remaining notes are on the crystal's structure and ground state.", "r²SCAN binds trivalent Yb too weakly, by about 0.6 eV for each Yb atom beyond its usual error, and divalent YbCl₂ by 0.4, in our tests against measurement. It also puts Yb's filled 4f levels too high, which narrows the gap of a compound of divalent Yb or closes it.", "The ground state's two gaps alone don't show whether spin–orbit coupling has inverted the bands.", "Beside the open 4f shell of trivalent Ce, Eu or Yb, the gap in r²SCAN+rVV10 usually opens at the 4f levels, and was 4 to 8 times too narrow in our tests on five oxides.", "r²SCAN+rVV10 can choose the wrong magnetic order, or give one to a crystal that really has none."], "caution": "Some of these results are doubtful; see the notes after them.", "structure": {"cell": {"a": 6.995, "c": 18.48}, "sites": [["Yb", "6c", 0, 0, 0.1666], ["Br", "18f", -0.0004, 0.344, 0.583]], "relaxed_in": "r²SCAN+rVV10", "starting_structure": "a calculated one from the Alexandria database"}, "values": {"electron_mass_mₑ": 9.8, "electron_masses_by_direction_mₑ": {"in the ab plane": 19, "along c": 5.0}, "electron_density_of_states_mass_mₑ": 8.3, "effective_density_of_conduction_states_at_300_K_per_cm3": 6e+20, "conduction_bottom_at": "zone-boundary point k = (0, 0, 1.5)", "distance_to_the_next_conduction_band_of_its_spin_eV": 4.4, "hole_mass_mₑ": 2.5, "hole_masses_by_direction_mₑ": {"in the ab plane": 2.1, "along c": 4.1}, "hole_density_of_states_mass_mₑ": 4.2, "effective_density_of_valence_states_at_300_K_per_cm3": 2.1e+20, "valence_top_at": "Γ", "distance_to_the_next_valence_band_of_its_spin_eV": 0.0}, "ground_state": {"method": "r²SCAN+rVV10", "program": "dft", "energy_above_hull_meV_per_atom": 0, "magnetic_order": "antiferromagnetic", "kind_of_order_is_decided_in_this_method": false}, "notes_on_the_results": {"notes": ["Two bands of one spin meet at the valence top, to within 5 meV.", "The gap of these bands, 0.27 eV, is well under HSE06's, 2.48, so their edges may be other states than the real ones, or have other shapes.", "The remaining notes are on the crystal's structure and ground state.", "The magnetic order is undecided, since the states that were compared may fill their orbitals differently."], "on_the_method": {"known_error": "We have no test on magnets or on bands as narrow as its electrons', whose masses depend strongly on the functional, and whose real carriers often hop as small polarons."}}, "run_times": {"this_property": ["r²SCAN+rVV10 single point with band energies, 6 runs (8 atoms, 162 k-points, spin-polarised): from 9 s (bands at 1 k-point) to 55 s (bands at 320 k-points) on 16 vCPUs (Intel Xeon), summing to 3.1 min.", "BoltzTraP2, band interpolation and Boltzmann transport (8 atoms, 12 bands, 355 irreducible k-points): 8 s on 4 vCPUs (AMD EPYC).", "Together these used 50 vCPU-minutes."]}}